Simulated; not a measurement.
{"formula": "MgAl2Te4", "space_group": "I-42m", "property": "electronic permittivity and Born charges", "method": {"name": "HSE06 perturbation theory, with the ions held, on the structure from r²SCAN+rVV10", "program": "dft", "known_error": "In our tests of HSE06 on 19 crystals without moments, the electronic permittivity was typically 2% from the measured one, and at worst 35% too low."}, "notes": ["The indices and the reflectance, at normal incidence, hold well below the gap and above the vibrations, and the polarisability is by Clausius and Mossotti's relation. A single permittivity is a mean over directions, and the single index and the reflectance follow from the mean electronic permittivity. The principal indices are listed lowest first, and the birefringence is their spread.", "Tensors have x along a and y in the plane of a and b, and a Born tensor is that of the atom at its site's listed position, with a row for each direction of the field.", "The structure's stability wasn't tested in HSE06.", "The values leave out spin–orbit coupling.", "The remaining notes are on the crystal's structure and ground state.", "The gap in r²SCAN+rVV10 is typically 20 to 30% too narrow, by our tests.", "With spin–orbit coupling a gap in r²SCAN+rVV10 is usually too narrow, so it needn't be nearer the real one than the gap without."], "caution": "The crystal's structure or ground state is in some doubt; see the notes after the results.", "structure": {"cell": {"a": 5.959, "c": 12.593}, "sites": [["Mg", "2a", 0, 0, 0], ["Al", "4d", 0, 0.5, 0.25], ["Te", "8i", 0.2279, 0.2279, 0.3759]], "relaxed_in": "r²SCAN+rVV10", "starting_structure": "a calculated one from the Alexandria database"}, "values": {"electronic_permittivity": 6.33, "refractive_index": 2.52, "principal_refractive_indices": [2.468, 2.539, 2.539], "birefringence": 0.071, "reflectance_below_the_gap": 0.186, "electronic_polarisability_Å3_per_formula_unit": 34.2, "electronic_permittivity_tensor": [[6.45, 0, 0], [0, 6.45, 0], [0, 0, 6.09]], "born_charges_e": [{"site": "Mg", "mean": 1.99, "tensor": [[1.71, 0, 0], [0, 1.71, 0], [0, 0, 2.54]]}, {"site": "Al", "mean": 2.38, "tensor": [[2.67, -0.26, 0], [0.26, 2.67, 0], [0, 0, 1.82]]}, {"site": "Te", "mean": -1.69, "tensor": [[-1.76, 0.64, -0.29], [0.64, -1.76, -0.29], [-0.27, -0.27, -1.54]]}]}, "ground_state": {"method": "r²SCAN+rVV10", "program": "dft", "energy_above_hull_meV_per_atom": 17, "magnetic_order": "none"}, "notes_on_the_results": {"notes": ["The remaining notes are on the crystal's structure and ground state.", "The crystal lies 17 meV per atom above another structure of this formula, one built by analogy with a form of ZnAl₂Te₄, in space group I-4."]}, "run_times": {"this_property": ["HSE06 single point (7 atoms, 3×3×3 k-mesh): 8 s on 16 vCPUs (Intel Xeon).", "HSE06 DFPT permittivity and Born charges with their ground state (7 atoms, 3×3×3 k-mesh, further k-points of its own for the field's response): 71 s on 16 vCPUs (Intel Xeon).", "Together these used 21 vCPU-minutes."]}}